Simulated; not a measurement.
{"material": "amorphous Co₅₈B₂₄Si₁₈", "nominal_atomic_percent": {"B": 24.0, "Co": 58.0, "Si": 18.0}, "how_its_cells_were_made": "The learned potential PET-OMat-S 1.0 cooled 4 melts of about 100 atoms (starting temperature 2400 to 2700 K) at 66 to 76 K/ps, with its pressure corrected to DFT's, to 45% of their starting temperature, and then to 300 K in a few ps. VASP, in r²SCAN at one k-point, with collinear spin from a ferromagnetic start, then relaxed each glass's atoms and volume at 0 K. So fast a quench leaves more disorder than a real glass has, and the composition may really crystallise or unmix.", "cell": "Number 4 of 4. One cell's values scatter about the glass's.", "atoms_in_the_cell": {"B": 24, "Co": 58, "Si": 18}, "structure": {"method": "A learned potential's quench, relaxed in r²SCAN by VASP.", "cubic_cell_side_angstrom": 9.839, "positions_angstrom": {"B": [[2.56, 8.94, 9.74], [5.76, 2.12, 4.51], [0.74, 4.03, 7.73], [5.1, 0.64, 5.32], [8.34, 6.57, 2.09], [5.85, 8.86, 4.65], [7.62, 8.13, 1.09], [0.17, 4.74, 3.78], [4.96, 8.44, 3.16], [0.97, 1.8, 2.61], [7.91, 2.15, 7.71], [7.21, 5.78, 9.02], [3.2, 9.09, 3.01], [3.25, 8.43, 6.83], [7.61, 8.49, 7.59], [0.49, 6.2, 8.56], [8.4, 8.67, 9.23], [5.82, 8.03, 1.46], [0.28, 0.16, 3.06], [1.03, 6.6, 0.31], [9.09, 8.79, 3.95], [1.07, 0.72, 9.51], [2.51, 3.26, 4.35], [3.75, 4.8, 2.1]], "Co": [[5.8, 8.98, 6.69], [3.19, 1.03, 9.54], [3.61, 4.98, 4.2], [8.78, 6.71, 0.06], [4.18, 8.88, 8.58], [2.01, 3.89, 2.55], [9.76, 0.5, 5.08], [9.53, 6.69, 4.16], [2.26, 7.16, 8.37], [9.6, 0.46, 7.94], [3.82, 8.91, 4.93], [6.21, 1.93, 6.53], [2.63, 6.77, 5.75], [4.23, 6.78, 2.35], [1.64, 0.06, 1.6], [1.41, 2.36, 0.72], [7.24, 0.44, 8.68], [5.3, 5.2, 8.85], [8.03, 8.3, 5.54], [5.46, 1.52, 0.94], [0.33, 5.75, 1.99], [7.09, 8.0, 3.14], [8.72, 4.64, 5.48], [6.15, 4.08, 4.95], [0.62, 8.49, 9.63], [3.74, 0.73, 6.82], [4.6, 6.93, 7.37], [5.21, 6.87, 4.92], [4.47, 3.15, 2.93], [0.57, 2.9, 4.31], [4.01, 2.56, 5.33], [6.55, 6.15, 1.24], [3.68, 3.38, 0.35], [4.85, 0.66, 3.32], [9.28, 2.64, 9.07], [8.83, 1.59, 2.83], [9.03, 0.29, 0.66], [4.19, 3.1, 7.76], [4.18, 9.13, 1.28], [2.16, 4.06, 6.27], [8.02, 4.81, 3.06], [2.76, 5.57, 0.63], [9.55, 2.64, 6.68], [9.54, 8.19, 2.08], [7.1, 0.53, 4.38], [9.43, 7.62, 7.58], [2.34, 1.04, 3.93], [0.74, 4.54, 9.72], [8.1, 4.39, 0.53], [1.92, 9.58, 7.84], [6.5, 2.9, 8.88], [6.48, 7.73, 9.18], [8.86, 5.01, 7.98], [2.11, 7.65, 1.62], [1.8, 2.36, 8.18], [1.45, 8.54, 3.87], [7.01, 6.46, 7.03], [6.69, 2.66, 2.83]], "Si": [[7.71, 2.1, 0.79], [9.65, 3.47, 1.92], [5.15, 1.1, 8.52], [5.82, 3.91, 0.99], [5.66, 5.24, 3.13], [4.32, 7.09, 0.07], [6.97, 0.24, 2.09], [2.78, 4.81, 8.35], [3.29, 1.59, 1.88], [4.38, 4.93, 6.33], [0.98, 8.48, 6.06], [0.61, 5.84, 6.32], [7.93, 0.49, 6.45], [8.06, 2.61, 4.75], [7.38, 6.26, 4.78], [6.89, 4.13, 7.09], [2.0, 6.29, 3.48], [1.75, 1.67, 6.03]]}}, "density": {"method": "The volume that VASP's r²SCAN gave after the learned potential's quench.", "known_error": "Against 31 measured amorphous metals it was 3% high on average, and its root-mean-square error in a change was 9%.", "g_per_cm3": 7.29}}